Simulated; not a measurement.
{"formula": "Mg2GeS4", "space_group": "Pnma", "property": "effective masses", "method": {"name": "r²SCAN without spin–orbit coupling or phonons, as the bare bands' conductivity masses, averaged over each edge's carriers at 300 K", "program": "The DFT code and BoltzTraP2 26.3.1", "known_error": "In our tests against HSE06 with spin–orbit coupling, r²SCAN's mean masses were 8% off for the electrons of 12 semiconductors and 13% off for the holes of nine, which were mostly too light."}, "notes": ["A carrier's mass is the harmonic mean over directions.", "The distance to the next band is the least at one k-point, among the states within 0.1 eV of the edge.", "Coordinates of k are in the reciprocal axes of the conventional cell.", "The remaining notes are on the crystal's structure and ground state.", "The gap in r²SCAN is typically 20 to 30% too narrow, by our tests."], "values": {"electron_mass_mₑ": 0.63, "electron_masses_by_direction_mₑ": {"along c": 0.52, "along b": 0.57, "along a": 0.9}, "electron_density_of_states_mass_mₑ": 0.97, "effective_density_of_conduction_states_at_300_K_per_cm3": 2.4e+19, "conduction_bottom_at": "near k = (0, 0, 0.34)", "distance_to_the_next_conduction_band_eV": 0.15, "hole_mass_mₑ": 1.4, "hole_masses_by_direction_mₑ": {"along b": 1.0, "along a": 1.4, "along c": 2.4}, "hole_density_of_states_mass_mₑ": 1.5, "effective_density_of_valence_states_at_300_K_per_cm3": 4.4e+19, "valence_top_at": "Γ", "distance_to_the_next_valence_band_eV": 0.0}, "structure": {"cell": {"a": 12.83, "b": 7.463, "c": 6.024}, "sites": [["Mg", "4a", 0, 0, 0], ["Mg", "4c", 0.2307, 0.25, 0.4957], ["Ge", "4c", 0.4107, 0.25, 0.913], ["S", "4c", 0.0685, 0.25, 0.744], ["S", "4c", 0.4075, 0.25, 0.2763], ["S", "8d", 0.167, 0.5179, 0.2492]], "relaxed_in": "r²SCAN", "starting_structure": "a calculated one from the Materials Project"}, "ground_state": {"method": "r²SCAN", "program": "dft", "energy_above_hull_meV_per_atom": 0, "magnetic_order": "none"}, "run_times": {"this_property": ["r²SCAN single point with band energies, 6 runs (28 atoms, 18 k-points): from 12 s (bands at 28 k-points) to 2.2 min (bands at 320 k-points) on 16 vCPUs, summing to 4.6 min.", "r²SCAN single point with band energies (28 atoms, 18 k-points, bands at 1 k-point): 17 s on 4 vCPUs (AMD EPYC).", "BoltzTraP2, band interpolation and Boltzmann transport (28 atoms, 10 bands, 482 irreducible k-points): 14 s on 4 vCPUs (AMD EPYC).", "Together these used 76 vCPU-minutes."]}}